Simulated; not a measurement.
{"title": "Pd dissolved in θ-TaN", "series": ["Guests in θ-TaN, between the sites", "Guests in θ-TaN, on the N site", "Guests in θ-TaN, on the Ta site", "Pd in conducting nitrides, between the sites", "Pd in conducting nitrides, on a metal's site", "Pd in conducting nitrides, on a non-metal's site"], "method": "Plane-wave PAW DFT in our DFT code, in a neutral periodic cell of the ideal crystal, of fixed size, at 0 K, with no zero-point energy or spin–orbit coupling. The learned potential PET-OMat-S 1.0 proposed starting structures, and gives none of the values. r²SCAN relaxed them with quicker settings: a 2×2×2 k-mesh, a smearing of 0.2 eV, coarser grids, larger cores for a host's late metals, and plane waves that fade out around 390 eV. r²SCAN's energies are single points at those structures, on a 6×6×6 mesh (interpolated from a coarser one) with that cutoff at 510 eV and a search for lower electronic and magnetic states, and are extrapolated from a smearing of 0.1 eV to none. PBEsol, RPBE and optB86b-vdW gave single points on the coarse mesh, with spin only where r²SCAN has moments and with those structures stretched to each one's own lattice, and take r²SCAN's correction for the mesh. Tantalum has 13 valence electrons.", "definitions": "A solution energy is that of putting one guest atom in the crystal, and is positive where that costs energy. The guest comes from face-centred cubic Pd. A removed host atom goes to a reservoir at either of two limits. Each is where the host meets that pure element (body-centred cubic Ta; N₂ gas) or, if that comes first, where the other element's vacancies cost nothing. Each method has its own limits, which are named as in r²SCAN. These are outer bounds, which ignore antisites, the host's other compounds and any that the guest would form. A relaxation volume is by how much the defect would swell the crystal at a fixed shape (which the bulk modulus also assumes), from the cell's pressure. The strain energy is roughly what that swelling would take off the solution energy, and hasn't been taken off. A route's highest saddle includes the making of any vacancy, and so is its activation energy in equilibrium, along its easiest direction. Routes and sites that aren't listed aren't compared, and may be lower.", "known_errors": "These solution energies haven't been checked against measurements. Interstitials' barriers in compounds haven't been checked against measurements. In compounds, activation energies were on average 51% off the measured ones, and 9 of 10 were too high. That misses our mark for the values. In tests, a final mesh 1.6 times as dense moved 9 solution energies by 0.03 eV on average (0.9% of their size, and 0.06 eV at most). Cells of twice the size moved 15 solution energies by 0.05 eV on average (1.4% of their size, and 0.19 eV at most). VASP in our DFT code's place moved 9 solution energies by 0.01 eV on average (0.3% of their size, and 0.03 eV at most).", "doubts": ["Some of these results are doubtful; see the notes after them."], "host": {"name": "θ-TaN", "structure": "WC type", "space_group": "P-6m2 (187)", "r²SCAN lattice constants, Å": [2.936, 2.936, 2.885], "r²SCAN bulk modulus, GPa": 357, "supercell": "128 sites, at least 11.54 Å from their images", "formation energy, eV per atom": {"r²SCAN": -1.33, "PBEsol": -1.33, "RPBE": -0.94, "optB86b-vdW": -1.33}, "r²SCAN mean Bader charges, e": {"Ta": 1.66, "N": -1.66}, "r²SCAN chemical potentials, in eV from the pure elements'": {"Ta-rich": {"Ta": 0.0, "N": -2.65}, "N-rich": {"Ta": -2.65, "N": 0.0}}}, "sites": {"on the Ta site": {"solution energy, eV": {"against pure Ta": {"r²SCAN": 4.18, "PBEsol": 3.92, "RPBE": 3.69, "optB86b-vdW": 3.93}, "Ta-rich": {"r²SCAN": 4.18, "PBEsol": 3.92, "RPBE": 3.69, "optB86b-vdW": 3.93}, "N-rich": {"r²SCAN": 1.52, "PBEsol": 1.25, "RPBE": 1.8, "optB86b-vdW": 1.27}}, "agreement": "r²SCAN, PBEsol, RPBE and optB86b-vdW put its value against pure Ta from 3.69 to 4.18 eV, a spread of 12% of r²SCAN's value.", "in r²SCAN": {"guest's nearest atoms' distances, Å": {"N": [2.32, 2.32, 2.32, 2.45, 2.45, 2.46], "Ta": [2.73, 2.9, 2.91, 2.91, 2.92, 2.92, 2.92, 2.92]}, "guest's Bader charge, e": 0.0, "guest's Bader volume, Å³": 14.5, "guest's moment, μB": 0.0, "relaxation volume, Å³": 0.9, "those distances in the perfect crystal, Å": {"N": [2.23, 2.23, 2.23, 2.23, 2.23, 2.23], "Ta": [2.88, 2.88]}, "guest's distance from the site, Å": 0.1, "largest move of a host atom, Å": 0.16, "strain energy of the fixed cell, eV": 0.0, "atoms around the guest (x y z from it, Å)": "N 0.00 1.84 -1.42; N 1.59 -0.92 -1.42; N -1.59 -0.92 -1.42; N 0.00 1.83 1.63; N 1.59 -0.92 1.63; N -1.59 -0.92 1.63; Ta 0.00 0.00 -2.73; Ta 0.00 0.00 2.90; Ta 1.43 2.54 0.10; Ta 2.91 -0.03 0.10; Ta -1.43 2.54 0.10; Ta -2.91 -0.03 0.10; Ta 1.48 -2.51 0.10; Ta -1.49 -2.51 0.10"}}, "on the N site": {"solution energy, eV": {"against pure N": {"r²SCAN": 10.31, "PBEsol": 10.09, "RPBE": 9.14, "optB86b-vdW": 9.97}, "Ta-rich": {"r²SCAN": 7.66, "PBEsol": 7.42, "RPBE": 7.25, "optB86b-vdW": 7.3}, "N-rich": {"r²SCAN": 10.31, "PBEsol": 10.09, "RPBE": 9.14, "optB86b-vdW": 9.97}}, "agreement": "r²SCAN, PBEsol, RPBE and optB86b-vdW put its value against pure N from 9.14 to 10.31 eV, a spread of 11% of r²SCAN's value.", "in r²SCAN": {"guest's nearest atoms' distances, Å": {"Ta": [2.4, 2.4, 2.4, 2.4, 2.4, 2.4], "N": [2.95, 2.95, 2.98, 2.98, 2.98, 2.98, 2.98, 2.98]}, "guest's Bader charge, e": -0.98, "guest's Bader volume, Å³": 14.6, "guest's moment, μB": 0.0, "relaxation volume, Å³": 15.6, "those distances in the perfect crystal, Å": {"Ta": [2.23, 2.23, 2.23, 2.23, 2.23, 2.23], "N": [2.88, 2.88]}, "guest's distance from the site, Å": 0.0, "largest move of a host atom, Å": 0.17, "strain energy of the fixed cell, eV": 0.2, "atoms around the guest (x y z from it, Å)": "Ta -1.59 0.92 1.54; Ta -1.59 0.92 -1.54; Ta 1.59 0.92 1.54; Ta 1.59 0.92 -1.54; Ta 0.00 -1.84 -1.54; Ta 0.00 -1.84 1.54; N 0.00 0.00 -2.95; N 0.00 0.00 2.95; N -1.52 2.56 0.00; N 1.52 2.56 0.00; N -2.98 0.03 0.00; N 2.98 0.03 0.00; N -1.46 -2.60 0.00; N 1.46 -2.60 0.00"}}, "added, as an interstitial": {"solution energy, eV": {"r²SCAN": 12.15, "PBEsol": 11.98, "RPBE": 11.34, "optB86b-vdW": 11.77}, "agreement": "r²SCAN, PBEsol, RPBE and optB86b-vdW put it from 11.34 to 12.15 eV, a spread of 7% of r²SCAN's value.", "in r²SCAN": {"form": "The guest is on a site of N, 0.05 Å from its centre. An atom of N (2.0 Å from the guest) lies off the sites, 1.88 Å from an atom of Ta.", "guest's nearest atoms' distances, Å": {"N": [2.02], "Ta": [2.39, 2.41, 2.41, 2.41, 2.45, 2.45]}, "guest's Bader charge, e": -0.8, "guest's Bader volume, Å³": 14.1, "guest's moment, μB": 0.0, "relaxation volume, Å³": 25.4, "atoms around the guest (x y z from it, Å)": "N 1.34 -0.77 1.30; Ta -1.62 0.93 1.49; Ta 1.57 0.94 -1.57; Ta -0.03 -1.83 -1.57; Ta -1.59 0.91 -1.57; Ta 1.59 1.07 1.52; Ta -0.14 -1.92 1.52; N -0.03 0.01 -2.98; N 1.50 2.60 -0.04; N -1.54 2.58 -0.03; N -3.01 0.04 -0.03; N -0.14 0.07 3.01; N -1.51 -2.60 -0.04; N 3.04 0.09 -0.14; N 1.44 -2.69 -0.14", "strain energy of the fixed cell, eV": 0.52}}}, "compared": {"Ta-rich": {"lowest of these sites": {"r²SCAN": "Ta site", "PBEsol": "Ta site", "RPBE": "Ta site", "optB86b-vdW": "Ta site"}, "each route's highest saddle over the guest on its lowest site, eV": {"as an interstitial": {"r²SCAN": 10.33, "PBEsol": 10.18, "RPBE": 9.69, "optB86b-vdW": 10.05}, "by N vacancies": {"r²SCAN": 9.13, "PBEsol": 8.61, "RPBE": 8.52, "optB86b-vdW": 8.55}}, "lowest of these routes": {"r²SCAN": "by N vacancies", "PBEsol": "by N vacancies", "RPBE": "by N vacancies", "optB86b-vdW": "by N vacancies"}}, "N-rich": {"lowest of these sites": {"r²SCAN": "Ta site", "PBEsol": "Ta site", "RPBE": "Ta site", "optB86b-vdW": "Ta site"}, "each route's highest saddle over the guest on its lowest site, eV": {"as an interstitial": {"r²SCAN": 12.98, "PBEsol": 12.85, "RPBE": 11.58, "optB86b-vdW": 12.71}, "by N vacancies": {"r²SCAN": 17.09, "PBEsol": 16.61, "RPBE": 14.19, "optB86b-vdW": 16.55}}, "lowest of these routes": {"r²SCAN": "as an interstitial", "PBEsol": "as an interstitial", "RPBE": "as an interstitial", "optB86b-vdW": "as an interstitial"}}}, "notes_on_the_results": {"doubts": ["The route by N vacancies has doubts, which its own record lists."]}, "run_times": ["r²SCAN relaxation of the perfect supercell, in our DFT code (128 atoms): 56 s on 16 vCPUs (AMD EPYC).", "r²SCAN single points at the full cutoff, on the fine mesh with a search for lower electronic states, and on the coarse mesh, in our DFT code, 6 runs (128 to 129 atoms): 532 to 2,607 s each on 16 vCPUs (AMD EPYC, Intel Xeon).", "single points in PBEsol, RPBE, optB86b-vdW, in our DFT code, 4 runs (128 to 129 atoms): 117 to 1,101 s each on 8 vCPUs (AMD EPYC, AMD EPYC 9755, Intel Xeon).", "relaxations of a reference crystal or molecule in each functional, in our DFT code, 8 runs (1 to 2 atoms): 5 to 23 s each on 8 vCPUs (AMD EPYC, Intel Xeon).", "a search for single sites' forms with the learned potential PET-OMat-S 1.0, which only proposes structures, 2 runs (128 atoms): 57 to 74 s each on 4 vCPUs (Intel Xeon).", "r²SCAN relaxations of one site, in our DFT code, 2 runs (128 atoms): 187 to 443 s each on 8 vCPUs (Intel Xeon).", "a search for forms and paths with the learned potential PET-OMat-S 1.0, which only proposes structures (129 atoms): 1,256 s on 8 vCPUs (Intel Xeon).", "a stretch of the search for the lowest path, which is many r²SCAN relaxations and elastic bands, in our DFT code, 4 runs (129 atoms): 1,847 to 3,251 s each on 16 vCPUs (AMD EPYC, Intel Xeon).", "r²SCAN single points at the full cutoff, on the fine mesh with a search for lower electronic states, and on the coarse mesh, in our DFT code, 2 runs (129 atoms): 508 to 1,501 s each on 32 vCPUs (Intel Xeon)."]}